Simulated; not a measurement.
{"property": "formation energy and charge levels of a defect in a 2D semiconductor or insulator", "host": "monolayer WSSe (Janus 2H)", "formula": "WSSe", "defect": "W on a site of S", "symbol": "W_S", "series": ["Atoms on a site of S, in monolayer WSSe, with what is put in changing", "Monolayers with W on the site of an anion, with the host changing"], "method": "Plane-wave PAW DFT in our DFT code, on a free-standing monolayer that repeats only in its plane, with no symmetry and no vibrations. r²SCAN+rVV10 made 97 rough relaxations in a cell of 48 sites at one k-point, from different sites, remade bonds, random moves and net spins, and from the lowest neutral shapes among 120 relaxations in the learned potential PET-MAD and in another. r²SCAN+rVV10 relaxed the lowest few at each charge in the main cell of 108 sites at Γ, and HSE06, which has no dispersion here, relaxed the lowest few of those, and each charge's shape at the next. r²SCAN+rVV10 also tried HSE06's lowest. rev-vdW-DF2 relaxed only r²SCAN+rVV10's lowest, or failing that HSE06's. Each of these three functionals has its own lattice, which is held. Forces were brought under 0.025 eV/Å. The charges from −2 to +2 were tried. The screened hybrid is a single point on HSE06's structure. It is r²SCAN with a share of exact exchange that follows the sheet's calculated screening, from 7% at short range to 100% at long range. Spin–orbit coupling is only in the values that name it, which are single points with any moment along the normal. Each listed charge's lowest state in the main cell was tested by our DFT code's search for lower electronic states. A charged cell is corrected to a lone defect by our own form of the dielectric-slab correction (after Komsa and others, Phys. Rev. X 4, 031044), with r²SCAN+rVV10's static polarisabilities and the far atoms' potentials.", "lab_check_and_known_error": "This kind missed its lab check for levels, sites and ionisation energies, and passed it for the type of doping. The levels were measured by tunnelling in Mo and W dichalcogenides on substrates, while these sheets are free, and are themselves uncertain by 0.1 to 0.35 eV. With spin–orbit shifts added, HSE06's one-electron levels missed 21 measured depths by 0.30 eV on average (14% of the gap, against a mark of 10%), mostly by being shallower, and ordered 87% of clearly different pairs rightly. Its charge transition levels missed 12 by 0.29 eV (15%), the screened hybrid's by 0.27 (14%), and both ordered only 55% rightly. HSE06 had the measured type of doping in 24 of 26 cases, and the site, shape or spin in 10 of 14, some of them measured on thicker crystals, and two hosts' ionisation energies missed by 3% on average. Before doubtful measurements were set aside those were 25 of 29, 10 of 15 and, for three hosts, 6%. No formation energy was checked against a measurement. In r²SCAN+rVV10, and mostly in Mo and W dichalcogenides, a cell about twice as large moved formation energies and levels by 0.02 eV on average (under 1% of the mean energy or gap), though a shallow carrier's can move by 0.2. In that functional VASP repeated 49 formation energies to 0.02 eV on average (0.7% of their mean size), and 99 levels to under 0.01 eV (0.3% of the gap). In 59 cases from across this kind, a search with three times the starts found an HSE06 state that was over 0.1 eV lower (4% of a typical gap) at 10 of 195 charges, by up to 0.85 eV, though at none in a Mo or W dichalcogenide.", "definitions": "A defect counts as named while its guests stay near their sites and no other atom leaves its own by most of a bond. Other defects of the same atoms, such as swaps, weren't searched in full. Charge transition levels are thermodynamic, between the lowest shapes and spins found at each charge, and include the weakly screened energy of charging a sheet in vacuum. Of the band gaps, only the screened hybrid's and G₀W₀'s have that energy too, so a level just beyond another method's edge (a negative depth) can be inside a free sheet's gap. The screened hybrid's depths can be a few tenths of an eV too large, as its gap is mostly wider than G₀W₀'s and lacks spin–orbit coupling. A substrate or a dielectric would narrow the gap, and make donors and acceptors shallower. A carrier spreads over the cell if its mean weight on the outer half of the atoms is over 60% of that on all. A charge that is only such a carrier isn't counted, and a method that doesn't hold a charge has no value for its levels. A defect that is positive at mid-gap acts as a donor, and one that is negative as an acceptor, while a neutral one may still be a deep trap. There two charges are given where a level lies within 0.1 eV, and a neutral defect's spread carrier counts as given up. The screening length is 2π times the in-plane polarisability. One-electron levels are Kohn–Sham eigenvalues above that method's valence band, aligned by the far atoms with no charge correction. They're among the ten bands on either side of the last filled one, less those that spread over the cell. Without spin or spin–orbit coupling each holds two electrons. HSE06's solid reservoirs have r²SCAN+rVV10's cells, which are scaled to its own minimum unless they hold layers, chains or molecules. In a limit that is rich in one of the host's elements, the monolayer sets the other's, and no further compound is considered. A method in which the monolayer is unstable against its elements has no such limits. Heights count from the bent sheet, and nearest atoms are in Å from the defect's middle, with z along the normal. Moments are Hirshfeld's. A small v is a vacancy.", "notes": ["W_S(-1) is counted, in r²SCAN+rVV10 and the runs that start from it, with a net spin of 1 μB and another shape. There: One W lies 0.14 Å inwards and 0.74 Å sideways from a site of S, with 4 W at 2.44 (×2), 2.81 and 3.26 Å, 2 S at 2.58 Å and 1 Se at 3.10 Å.", "At the charge -2, HSE06 didn't hold a further electron at the defect."], "host_values": {"vacuum": "Energies count from the mean of the two faces' vacuum levels. In HSE06 that of the S face, at positive z, lies 0.74 eV above the Se face's.", "lattice_constants_Å": {"HSE06": [3.222], "r²SCAN+rVV10": [3.234], "rev-vdW-DF2": [3.238]}, "bonds_in_HSE06_Å": {"W–S": [2.41], "W–Se": [2.52]}, "band_gap_eV": {"HSE06": 2.24, "screened hybrid": 2.76, "r²SCAN+rVV10": 1.85, "rev-vdW-DF2": 1.74, "r²SCAN+rVV10 with spin–orbit coupling": 1.58, "G₀W₀ from r²SCAN, on HSE06's structure": 2.54}, "valence_band_from_the_vacuum_eV": {"HSE06": -5.82, "screened hybrid": -6.12, "r²SCAN+rVV10": -5.67, "rev-vdW-DF2": -5.64, "r²SCAN+rVV10 with spin–orbit coupling": -5.43}, "static_screening_length_in_r²SCAN+rVV10_Å": 41.2, "formation_energy_eV_per_formula_unit": {"HSE06": -2.31, "r²SCAN+rVV10": -2.05, "rev-vdW-DF2": -1.95}}, "formation_energy_when_neutral_eV": {"from bcc W and α-S": {"HSE06": 6.89, "r²SCAN+rVV10": 7.01, "rev-vdW-DF2": 6.79}}, "charge_with_the_Fermi_level_at_mid_gap": {"HSE06": "0", "screened hybrid": "0", "r²SCAN+rVV10": "0", "rev-vdW-DF2": "0"}, "charges_stable_within_the_gap": {"HSE06": [1, 0, -1], "screened hybrid": [1, 0, -1]}, "charge_transition_levels": [{"transition": "(+2/+1)", "from_the_vacuum_eV": {"HSE06": -6.32, "screened hybrid": -6.34, "r²SCAN+rVV10": -6.27, "rev-vdW-DF2": -6.15, "r²SCAN+rVV10 with spin–orbit coupling": -6.24}, "above_the_valence_band_eV": {"HSE06": -0.5, "screened hybrid": -0.22, "r²SCAN+rVV10": -0.61, "rev-vdW-DF2": -0.51, "r²SCAN+rVV10 with spin–orbit coupling": -0.81}, "below_the_conduction_band_eV": {"HSE06": 2.74, "screened hybrid": 2.98, "r²SCAN+rVV10": 2.46, "rev-vdW-DF2": 2.26, "r²SCAN+rVV10 with spin–orbit coupling": 2.39}}, {"transition": "(+1/0)", "from_the_vacuum_eV": {"HSE06": -5.05, "screened hybrid": -5.05, "r²SCAN+rVV10": -5.05, "rev-vdW-DF2": -5.1, "r²SCAN+rVV10 with spin–orbit coupling": -5.01}, "above_the_valence_band_eV": {"HSE06": 0.76, "screened hybrid": 1.07, "r²SCAN+rVV10": 0.62, "rev-vdW-DF2": 0.54, "r²SCAN+rVV10 with spin–orbit coupling": 0.42}, "below_the_conduction_band_eV": {"HSE06": 1.48, "screened hybrid": 1.7, "r²SCAN+rVV10": 1.23, "rev-vdW-DF2": 1.2, "r²SCAN+rVV10 with spin–orbit coupling": 1.16}}, {"transition": "(0/-1)", "caution": "Some of these results are doubtful; see the notes after them.", "from_the_vacuum_eV": {"HSE06": -3.99, "screened hybrid": -4.03, "r²SCAN+rVV10": -4.07, "rev-vdW-DF2": -4.23, "r²SCAN+rVV10 with spin–orbit coupling": -4.12}, "above_the_valence_band_eV": {"HSE06": 1.83, "screened hybrid": 2.09, "r²SCAN+rVV10": 1.59, "rev-vdW-DF2": 1.41, "r²SCAN+rVV10 with spin–orbit coupling": 1.31}, "below_the_conduction_band_eV": {"HSE06": 0.41, "screened hybrid": 0.68, "r²SCAN+rVV10": 0.26, "rev-vdW-DF2": 0.33, "r²SCAN+rVV10 with spin–orbit coupling": 0.27}, "notes_on_the_results": {"caution": ["At the charge -1, r²SCAN+rVV10 has another shape or spin than HSE06, and rev-vdW-DF2 starts from that."]}}], "agreement_of_the_methods": "HSE06, r²SCAN+rVV10 and rev-vdW-DF2 agree on the sign of the formation energy from the elements, and span 0.22 eV, or 3% of the largest. HSE06, screened hybrid, r²SCAN+rVV10 and rev-vdW-DF2 agree on its charge at mid-gap. From the vacuum, the 4 functionals' (+2/+1) levels span 0.19 eV, or 8% of HSE06's gap. From the vacuum, the 4 functionals' (+1/0) levels span 0.05 eV, or 2% of HSE06's gap. From the vacuum, the 4 functionals' (0/-1) levels span 0.24 eV, or 11% of HSE06's gap.", "states": [{"charge": 2, "method": "HSE06", "net_spin_μB": 0, "structure": "One W lies 0.14 Å outwards and 0.70 Å sideways from a site of S, with 4 W at 2.49 (×2), 2.88 and 3.43 Å and 2 S at 2.52 Å.", "Bader_charges_e": ["W +0.58"], "one_electron_levels_in_the_gap_eV": {"HSE06": ["1.08: empty, 70% on W, 16% on S, 14% on Se", "1.14: empty, 81% on W, 11% on S, 8% on Se", "1.42: empty, 76% on W, 14% on S, 10% on Se", "2.01: empty, 71% on W, 16% on S, 14% on Se", "2.04: empty, 68% on W, 18% on S, 13% on Se", "2.20: empty, 61% on W, 20% on S, 19% on Se"], "r²SCAN+rVV10 with spin–orbit coupling": ["0.41 (×2): empty", "0.59 (×2): empty", "0.79 (×2): empty", "1.37 (×2): empty", "1.43 (×2): empty", "1.49 (×2): empty"]}, "charge_correction_eV": 3.16, "nearest_atoms": ["W 0.00 0.00 1.67", "W 0.00 -2.39 0.07", "W 1.68 0.24 -0.15", "W -1.68 0.24 -0.15", "S -1.54 2.00 1.60", "S 1.54 2.00 1.60", "S 1.60 -3.38 1.58", "S -1.61 -3.38 1.58", "S 3.18 -0.70 1.50", "S -3.18 -0.70 1.50", "Se 0.00 -0.69 -1.80", "W 0.00 3.01 0.03"], "next_states_found": [{"higher_by_eV": {"HSE06": 0.09}, "net_spin_μB": 0, "structure": "One W lies 0.12 Å outwards from a site of S, with 3 W at 2.49 Å and 5 S at 3.19 (×3) and 3.20 (×2) Å."}, {"higher_by_eV": {"HSE06": 0.38}, "net_spin_μB": 2, "structure": "One W lies 0.30 Å outwards and 0.74 Å sideways from a site of S, with 2 S at 2.50 Å and 4 W at 2.54 (×2), 3.10 and 3.50 Å."}]}, {"charge": 1, "method": "HSE06", "net_spin_μB": 1, "structure": "One W lies 0.25 Å outwards and 0.60 Å sideways from a site of S, with 4 W at 2.53 (×2), 2.90 and 3.59 Å and 3 S at 2.58 (×2) and 3.20 Å.", "largest_moments_μB": ["W 0.91", "W 0.08"], "Bader_charges_e": ["W +0.57"], "one_electron_levels_in_the_gap_eV": {"HSE06": ["0.12: up, filled, 79% on W, 12% on Se, 10% on S", "1.54: up, empty, 71% on W, 15% on S, 14% on Se", "1.75: up, empty, 76% on W, 15% on S, 10% on Se", "1.74: down, empty, 69% on W, 16% on Se, 15% on S", "1.98: down, empty, 75% on W, 13% on S, 12% on Se"], "r²SCAN+rVV10 with spin–orbit coupling": ["0.12: filled", "0.89: empty", "0.99: empty", "1.07: empty", "1.28: empty", "1.45: empty", "1.48: empty"]}, "charge_correction_eV": 0.82, "nearest_atoms": ["W 0.00 0.00 1.76", "W 0.00 -2.33 0.03", "W 1.62 0.34 -0.15", "W -1.63 0.33 -0.15", "S 1.50 2.09 1.55", "S -1.51 2.09 1.56", "S -1.59 -3.30 1.57", "S 1.58 -3.30 1.57", "S 3.13 -0.61 1.49", "S -3.15 -0.61 1.49", "Se -0.01 -0.60 -1.82", "W -0.01 3.12 -0.02"]}, {"charge": 0, "method": "HSE06", "net_spin_μB": 2, "structure": "One W lies 0.30 Å outwards and 0.22 Å sideways from a site of S, with 3 W at 2.53 and 2.69 (×2) Å and 4 S at 2.95 (×2) and 3.20 (×2) Å.", "largest_moments_μB": ["W 1.77", "W -0.12", "W -0.09", "W -0.09", "W 0.08", "W 0.08", "W 0.07"], "Bader_charges_e": ["W +0.45"], "one_electron_levels_in_the_gap_eV": {"HSE06": ["0.48: up, filled, 80% on W, 12% on S, 9% on Se", "0.56: up, filled, 79% on W, 11% on S, 10% on Se", "1.87: up, empty, 74% on W, 15% on S, 11% on Se", "0.12: down, filled, 72% on W, 17% on Se, 11% on S"], "r²SCAN+rVV10 with spin–orbit coupling": ["0.43: filled", "0.61: filled", "1.14: empty", "1.49: empty"]}, "nearest_atoms": ["W 0.00 0.00 1.83", "W 0.17 -1.94 -0.01", "W 1.76 0.82 -0.01", "W -1.41 0.81 -0.10", "S -1.33 2.61 1.53", "S -2.93 -0.15 1.53", "S 1.76 -2.83 1.56", "S 3.33 -0.11 1.56", "S 1.77 2.65 1.55", "S -1.41 -2.86 1.55", "Se 0.21 -0.12 -1.76"], "next_states_found": [{"higher_by_eV": {"HSE06": 0.21}, "net_spin_μB": 0, "structure": "One W lies 0.78 Å sideways from a site of S, with 4 W at 2.45 (×2), 2.87 and 3.27 Å, 2 S at 2.49 and 2.53 Å and 1 Se at 3.28 Å."}]}, {"charge": -1, "method": "HSE06", "net_spin_μB": 3, "structure": "One W lies 0.32 Å outwards from a site of S, with 3 W at 2.65 Å and 6 S at 3.19 Å.", "largest_moments_μB": ["W 2.53", "W -0.15", "W -0.15", "W -0.15", "W 0.13", "W 0.13", "W 0.13"], "Bader_charges_e": ["W +0.34"], "one_electron_levels_in_the_gap_eV": {"HSE06": ["1.03 (×3): up, filled, 80% on W, 11% on S, 9% on Se", "0.31 (×2): down, filled, 73% on W, 17% on Se, 10% on S"], "r²SCAN+rVV10 with spin–orbit coupling": ["0.63: filled", "0.69: filled", "0.78: filled", "1.39: empty"]}, "charge_correction_eV": 0.7, "nearest_atoms": ["W 0.00 0.00 1.88", "W -1.62 0.93 0.01", "W 1.62 0.94 0.01", "W 0.00 -1.87 0.00", "S -1.58 2.75 1.57", "S 3.17 0.00 1.57", "S -1.59 -2.74 1.57", "S 1.59 -2.74 1.57", "S 1.58 2.75 1.57", "S -3.18 -0.01 1.57", "Se 0.00 0.00 -1.68"], "next_states_found": [{"higher_by_eV": {"HSE06": 0.08}, "net_spin_μB": 1, "structure": "One W lies 0.14 Å inwards and 0.76 Å sideways from a site of S, with 4 W at 2.43 (×2), 2.83 and 3.23 Å, 2 S at 2.56 Å and 1 Se at 3.09 Å."}]}], "lowest_neutral_shapes_of_the_search": [{"method": "r²SCAN+rVV10, roughly, in the small cell", "above_the_lowest_eV": 0.0, "net_spin_μB": 2, "structure": "One W lies 0.27 Å outwards and 0.20 Å sideways from a site of S, with 3 W at 2.51, 2.62 and 2.69 Å and 3 S at 2.97, 3.05 and 3.12 Å."}, {"method": "r²SCAN+rVV10, roughly, in the small cell", "above_the_lowest_eV": 0.1, "net_spin_μB": 0, "structure": "One W lies 0.78 Å sideways from a site of S, with 4 W at 2.45 (×2), 2.87 and 3.30 Å, 2 S at 2.50 and 2.55 Å and 1 Se at 3.31 Å."}, {"method": "r²SCAN+rVV10, roughly, in the small cell", "above_the_lowest_eV": 0.42, "net_spin_μB": 0, "structure": "One W lies 1.17 Å sideways from a site of S, with 4 W at 2.33, 2.62, 3.08 and 3.29 Å and 3 S at 2.40, 2.55 and 2.64 Å. Of the host's atoms, these have drawn apart: S–W from 2.41 to 3.37 Å."}], "run_times": ["r²SCAN+rVV10 single point in our DFT code (48 atoms): 16 s on 4 vCPUs (AMD EPYC).", "r²SCAN+rVV10 rough relaxations of the search, up to eight in turn, in our DFT code, 24 runs (48 atoms): 77 to 1,996 s each on 4 vCPUs (AMD EPYC, Intel Xeon).", "relaxations with a learned potential, and not DFT (48 atoms): 7 s on one shared H100.", "relaxations with the learned potential PET-MAD, and not DFT (48 atoms): 145 s on 16 vCPUs (AMD EPYC).", "r²SCAN+rVV10 single point in our DFT code, 6 runs (108 atoms): 33 to 190 s each on 16 vCPUs (AMD EPYC, Intel Xeon).", "r²SCAN+rVV10 relaxation in our DFT code, 14 runs (108 atoms): 52 to 321 s each on 16 vCPUs (AMD EPYC, Intel Xeon).", "HSE06 single point in our DFT code (108 atoms): 14 s on one H200.", "HSE06 relaxation in our DFT code, 15 runs (108 atoms): 11 to 28 s each on one H200.", "HSE06 search for a lower electronic state in our DFT code, 4 runs (108 atoms): 33 to 51 s each on one H200.", "HSE06 search for a lower electronic state in our DFT code, 2 runs (108 atoms): 743 to 1,105 s each on 32 vCPUs (AMD EPYC, Intel Xeon).", "r²SCAN+rVV10 search for a lower electronic state in our DFT code, 7 runs (108 atoms): 259 to 1,823 s each on 16 vCPUs (Intel Xeon).", "screened hybrid single point in our DFT code (108 atoms): 34 s on one H200.", "screened hybrid single point with a search for a lower electronic state in our DFT code, 4 runs (108 atoms): 34 to 105 s each on one H200.", "rev-vdW-DF2 single point in our DFT code (108 atoms): 26 s on 16 vCPUs (AMD EPYC).", "rev-vdW-DF2 relaxation with a search for a lower electronic state in our DFT code, 4 runs (108 atoms): 62 to 184 s each on 16 vCPUs (AMD EPYC, Intel Xeon).", "r²SCAN+rVV10 spin–orbit single point in our DFT code (108 atoms): 15 s on one H200.", "r²SCAN+rVV10 spin–orbit single point with a search for a lower electronic state in our DFT code, 4 runs (108 atoms): 18 to 48 s each on one H200.", "HSE06 search for a lower electronic state in our DFT code (108 atoms): 55 s on one H100."]}